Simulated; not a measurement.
{"formula": "BaMg2Hf2O7", "space_group": "I4/mmm", "property": "band gap under pressure", "method": {"name": "r²SCAN, from cells of slightly less and more volume with the shape and atoms relaxed, at 0 K", "program": "dft", "known_error": "In our tests of r²SCAN on nine mostly stiff crystals without moments, the gap's dE/d ln V was on average 1.0 eV from the measured one and its dE/dP 7 meV per GPa, though a soft crystal's error per GPa can be many times that."}, "notes": ["The slopes leave out spin–orbit coupling, which can change them.", "The remaining notes are on the crystal's structure and ground state.", "The gap in r²SCAN is typically 20 to 30% too narrow, by our tests."], "caution": "Some of these results are doubtful; see the notes after them.", "values": {"gap_slope_with_pressure_meV_per_GPa": 12.2, "gap_slope_with_log_volume_eV": -1.96, "least_direct_gap_slope_with_log_volume_eV": -0.77, "hydrostatic_bulk_modulus_GPa": 160}, "structure": {"cell": {"a": 4.163, "c": 17.52}, "sites": [["Ba", "2a", 0, 0, 0], ["Mg", "4d", 0, 0.5, 0.25], ["Hf", "4e", 0, 0, 0.3823], ["O", "2b", 0, 0, 0.5], ["O", "4e", 0, 0, 0.2631], ["O", "8g", 0, 0.5, 0.1223]], "relaxed_in": "r²SCAN", "starting_structure": "a calculated one from the Alexandria database"}, "ground_state": {"method": "r²SCAN", "program": "dft", "energy_above_hull_meV_per_atom": 54, "band_gap_eV": 4.19, "band_gap_with_spin_orbit_eV": 4.16, "magnetic_order": "none"}, "notes_on_the_results": {"notes": ["With 2% less and more volume (steps of 0.02 in ln V), and the shape and atoms relaxed, the pressure changes by +3.34 and −3.07 GPa, which is a bulk modulus of 160 GPa. Each 1% of volume changes a by 0.27% and c by 0.46%.", "The r²SCAN gap changes by +39 meV when squeezed and by −40 meV when stretched, so dE/d ln V is −1.96 eV and dE/dP is 12.2 meV per GPa.", "The least direct gap changes by +14 meV when squeezed and by −17 meV when stretched, so its dE/d ln V is −0.77 eV and its dE/dP is 4.8 meV per GPa.", "A slope of under 1 eV in the volume is within the method's error, so even its sign is unsure."]}, "run_times": {"this_property": ["r²SCAN relaxation in a fixed cell, 5 runs (12 atoms, 243 k-points): from 6 s (2 steps) to 9 s (4 steps) on 16 vCPUs (AMD EPYC), summing to 39 s.", "r²SCAN single point with band energies, 3 runs (12 atoms, 64 k-points, bands at 40 k-points): 7 to 11 s each on 4 vCPUs (AMD EPYC), summing to 25 s.", "Together these used 12 vCPU-minutes."]}}